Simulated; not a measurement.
{"formula": "CaAgSnTe3", "space_group": "P2_1/m", "property": "Mössbauer parameters", "of": {"nucleus": "119Sn"}, "method": {"name": "r²SCAN+rVV10", "program": "dft", "known_error": "In our tests its isomer shifts missed 27 measured ones by 0.12 mm/s on average, and its splittings were typically a quarter off, and too large for tin(II)."}, "notes": ["The parameters are for atoms at rest. Velocities are for the γ ray of 23.87 keV. The splitting has the sign of eQVzz, for the excited level's tabulated quadrupole moment Q of −132 mb (Stone, IAEA, INDC(NDS)-0833, 2021).", "The isomer shift is against CaSnO₃ or SnO₂, from the density at the nucleus by a straight line that is fitted to the measured shifts of 27 sites. How well it ranks similar crystals hasn't been tested.", "Spin–orbit coupling is left out, which can move the gradients at and beside Sn and Te. In our tests it moved some heavy elements' by next to nothing, and Bi's in Bi₂Se₃ by over half."], "values": {"sites": {"Sn": {"isomer_shift_mm_per_s": 2.97, "quadrupole_splitting_mm_per_s": 0.52, "Vzz_1e21_V_per_m2": -6.23, "asymmetry": 0.24, "Vzz_axis": "towards a neighbouring Te"}}}, "structure": {"cell": {"a": 8.769, "b": 4.373, "c": 9.402, "beta": 102.02}, "sites": [["Ag", "2e", 0.0729, 0.25, 0.0752], ["Ca", "2e", 0.1694, 0.25, 0.7449], ["Sn", "2e", 0.6605, 0.25, 0.6494], ["Te", "2e", 0.1038, 0.25, 0.3822], ["Te", "2e", 0.5842, 0.25, 0.3218], ["Te", "2e", 0.7344, 0.25, 0.9816]], "relaxed_in": "r²SCAN+rVV10", "starting_structure": "a calculated one from the Alexandria database"}, "ground_state": {"method": "r²SCAN+rVV10", "program": "dft", "energy_above_hull_meV_per_atom": 111, "magnetic_order": "none"}, "notes_on_the_results": {"notes": ["By Löwdin's projections, Sn's valence shell holds 1.72 s and 2.04 p electrons, of which the p orbital along the axis of Vzz holds 0.72 electrons, and the two across it 0.66 each on average. These counts move charge from anions to cations, so they compare only between sites with like neighbours, and to about 0.03 electron. In our tests an imbalance of under 0.2 electron followed the gradient poorly. In a few test crystals an s electron was worth about +3.6 mm/s of shift, and a p electron −0.4."]}, "run_times": {"this_property": ["r²SCAN+rVV10 single point with electric field gradients, 2 runs (12 atoms): 26 s (252 k-points) and 48 s (560 k-points) on 16 vCPUs (Intel Xeon).", "r²SCAN+rVV10 single point (12 atoms, 252 k-points): 42 s on 16 vCPUs (Intel Xeon).", "Together these used 31 vCPU-minutes."]}}